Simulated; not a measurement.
{"material": "HfO2 with Te on 3.12% of the cation sites, stress-free", "wanted": "its permittivity, stiffness and piezoelectric constants", "series": ["HfO2 with 1 X on cation sites, in a cell of 32 formula units, stress-free: the element X changes", "Fluorite oxides with 1 Te on cation sites, in a cell of 32 formula units, stress-free: the host changes", "HfO2 with n Te on cation sites, in a cell of 32 formula units, stress-free: the number n changes"], "method": "Plane-wave PAW DFT in our DFT code, at 0 K, in a neutral periodic cell of 32 formula units, Hf31TeO64, with a smooth cutoff centred at 570 eV (510 in HSE06). Structures were searched with the learned potential PET-MAD, and relaxed on the forces of r²SCAN+rVV10. The cations are in one fixed quasi-random arrangement. The search for the tetragonal phase leans against forms in which Hf and Zr lose their eighth bond, so such a form can lie lower. The cell's edges are relaxed and its angles held, but for the monoclinic one. Values in r²SCAN, PBEsol, LDA and HSE06 are each relaxed again in that functional, on its own lattice. Gaps are between the last filled and the first empty level on four k-points that include Γ, after a search for lower electronic states. Optical permittivities and Born charges are by perturbation theory, on k-points that our DFT code refines. The ions' harmonic response, the stiffness and the Berry phases are by finite differences on the k-point (¼, ¼, ¼), and in HSE06 on those four points.", "definitions": "Permittivities are relative and at fixed strain, stiffnesses are at fixed field, and piezoelectric constants are the proper ones. All are those of one domain, with no part from moving walls, hopping defects or a change of phase. Axes 1, 2 and 3 are x, y and z, which lie along or near each cell's a, b and c. In the polar phase a is the long axis, and c points along the polarisation as counted from the fluorite structure. The tetragonal phase has a cell like the fluorite's, and its fourfold axis is that of its largest shift, which is usually a. d33f is along c, with the plane across it clamped. A mean is a third of the trace. The effective polar frequency is that at which one vibration with all the Born charges' strength would give the ions' part of the permittivity. The shifts are means along axis 3, for a field or a strain along it, and linearity is tested only there. Coordinations are Hoppe's effective ones.", "known_errors": ["Mean errors of r²SCAN+rVV10 against measurements at room temperature, with marks that were set beforehand: monoclinic and polar fluorites' static permittivity, 17% on 4 values (mark 25%); bulk yttria-stabilised zirconia's static permittivity, 21% on 4 values (mark 20%) and 44% on 1 change with doping, which misses; doped tetragonal and cubic films' static permittivity, 41% on 6 values (mark 25%), which misses; yttria-stabilised zirconia's optical permittivity, 9% on 1 value (mark 10%).", "For HfO2 and its alloys alone, the sizes were off by these amounts: static permittivity −31 to +145% (8 values).", "For ZrO2 and its alloys alone, the sizes were off by these amounts: static permittivity −11 to +27% (6 values); optical permittivity +9% (1 value).", "Laboratories differ by up to about half on these permittivities. Stiffnesses, piezoelectric constants, strained films and uncompensated vacancies weren't checked against measurements.", "Against denser k-meshes, in one or two doped cells, the semilocal permittivities, stiffnesses and e33 moved by 0.2% at most, and the shears' e by under 2%, but the one k-point splits tetragonal HfO2's two equal principal values by up to 6%.", "In 16 polar cells VASP, along our DFT code's patterns of shifts, differed on average by 2.9% in the ions' part of ε33, 3.7% in e33 and 0.6% in C33.", "In 3 doped hafnias, the standard deviation between two or three quasi-random arrangements was 0 to 2% in the monoclinic phase's mean static permittivity, 1 to 5% in the polar one's, 18 to 39% in the tetragonal one's and 7 to 43% in e33.", "In 5 doped zirconias, the standard deviation between two or three quasi-random arrangements was 0 to 1% in the monoclinic phase's mean static permittivity, 1 to 10% in the polar one's, 2 to 7% in the tetragonal one's and 3 to 32% in e33."], "doubts": ["Some of these results are doubtful; see the notes after them."], "phases": {"polar orthorhombic (Pca2₁)": {"mean_static_permittivity": {"r²SCAN+rVV10": 21.8, "r²SCAN": 22.5, "PBEsol": 23.2, "LDA": 22.0, "HSE06": 21.5}, "static_permittivity_11_22_33": {"r²SCAN+rVV10": [20.0, 23.6, 21.7], "r²SCAN": [20.5, 24.4, 22.4], "PBEsol": [21.2, 25.6, 22.8], "LDA": [20.2, 24.3, 21.4], "HSE06": [19.5, 23.3, 21.7]}, "mean_optical_permittivity": {"r²SCAN+rVV10": 4.81, "r²SCAN": 4.78, "PBEsol": 5.23, "LDA": 5.25, "HSE06": 4.48}, "e33_C_per_m2": {"r²SCAN+rVV10": -1.23, "r²SCAN": -1.12, "PBEsol": -1.21, "LDA": -1.34, "HSE06": -1.13}, "e31_C_per_m2": {"r²SCAN+rVV10": -1.58, "r²SCAN": -1.82, "PBEsol": -1.58, "LDA": -1.32, "HSE06": -1.84}, "e32_C_per_m2": {"r²SCAN+rVV10": -1.35, "r²SCAN": -1.35, "PBEsol": -1.35, "LDA": -1.32, "HSE06": -1.3}, "e15_C_per_m2": {"r²SCAN+rVV10": -0.24, "r²SCAN": -0.3, "PBEsol": -0.25, "LDA": -0.19, "HSE06": -0.31}, "e24_C_per_m2": {"r²SCAN+rVV10": 0.63, "r²SCAN": 0.62, "PBEsol": 0.64, "LDA": 0.67, "HSE06": 0.53}, "d33_pm_per_V": {"r²SCAN+rVV10": -1.7, "r²SCAN": -1.2, "PBEsol": -1.7, "LDA": -2.2, "HSE06": -1.3}, "d31_pm_per_V": {"r²SCAN+rVV10": -2.8, "r²SCAN": -3.9, "PBEsol": -2.9, "LDA": -1.7, "HSE06": -4.1}, "d32_pm_per_V": {"r²SCAN+rVV10": -1.7, "r²SCAN": -1.5, "PBEsol": -1.8, "LDA": -1.7, "HSE06": -1.3}, "d15_pm_per_V": {"r²SCAN+rVV10": -2.4, "r²SCAN": -3.2, "PBEsol": -2.7, "LDA": -1.9, "HSE06": -3.3}, "d24_pm_per_V": {"r²SCAN+rVV10": 6.4, "r²SCAN": 6.4, "PBEsol": 7.1, "LDA": 7.0, "HSE06": 5.4}, "d33f_pm_per_V": {"r²SCAN+rVV10": -3.1, "r²SCAN": -2.8, "PBEsol": -3.17, "LDA": -3.38, "HSE06": -2.8}, "C11_C22_C33_GPa": {"r²SCAN+rVV10": [402, 407, 397], "r²SCAN": [379, 405, 399], "PBEsol": [384, 390, 381], "LDA": [422, 410, 395], "HSE06": [372, 410, 403]}, "C23_C13_C12_GPa": {"r²SCAN+rVV10": [132, 119, 158], "r²SCAN": [130, 111, 146], "PBEsol": [130, 118, 152], "LDA": [139, 135, 172], "HSE06": [130, 106, 143]}, "C44_C55_C66_GPa": {"r²SCAN+rVV10": [98, 99, 137], "r²SCAN": [96, 93, 132], "PBEsol": [91, 92, 130], "LDA": [96, 102, 140], "HSE06": [99, 92, 131]}, "Hill_bulk_and_shear_moduli_GPa": {"r²SCAN+rVV10": [225, 119], "r²SCAN": [217, 116], "PBEsol": [217, 111], "LDA": [235, 118], "HSE06": [215, 116]}, "gap_eV": {"r²SCAN+rVV10": 3.99, "r²SCAN": 4.03, "PBEsol": 3.57, "LDA": 3.51, "HSE06": 4.91}, "lattice_constants_A": {"r²SCAN+rVV10": [5.243, 5.026, 5.049], "r²SCAN": [5.259, 5.039, 5.065], "PBEsol": [5.24, 5.026, 5.048], "LDA": [5.193, 4.986, 5.003], "HSE06": [5.257, 5.043, 5.068]}, "what_explains_them_in_r²SCAN+rVV10": {"volume_per_cation_site_A3": 33.27, "density_g_per_cm3": 10.427, "by_element": {"Te": {"coordination": 4.8, "bond_A": 2.077, "bader_charge_e": 2.49, "mean_born_charge_e": 5.57, "shift_against_O_pm_per_MV_per_cm": 0.66, "shift_against_O_pm_per_percent_of_strain": -1.22}, "Hf": {"coordination": 6.8, "bond_A": 2.133, "bader_charge_e": 2.73, "mean_born_charge_e": 5.22, "shift_against_O_pm_per_MV_per_cm": 0.67, "shift_against_O_pm_per_percent_of_strain": -0.96}, "O": {"coordination": 3.4, "bond_A": 2.13, "bader_charge_e": -1.36, "mean_born_charge_e": -2.62}}, "largest_shear_stress_that_the_held_shape_leaves_GPa": 0.3, "anions'_mean_polar_shift_A": 0.282, "effective_polar_frequency_per_cm": 306, "ions'_part_of_the_permittivity_33": {"linear": 17.0, "between fields of ±1 MV/cm": 17.0}, "with_the_ions_clamped": {"e33_C_per_m2": 0.63, "C33_GPa": 449}, "ions'_part_of_e33_C_per_m2": {"linear": -1.86, "between strains of ±0.5%": -1.86}}}, "tetragonal (P4₂/nmc)": {"mean_static_permittivity": {"r²SCAN+rVV10": 57.3, "r²SCAN": 36.5, "PBEsol": 34.7, "LDA": 59.6, "HSE06": 28.1}, "static_permittivity's_principal_values": {"r²SCAN+rVV10": [19.3, 66.5, 86.0], "r²SCAN": [20.9, 37.3, 51.3], "PBEsol": [22.7, 33.5, 48.0], "LDA": [20.8, 74.9, 83.2], "HSE06": [19.1, 31.9, 33.5]}, "mean_optical_permittivity": {"r²SCAN+rVV10": 4.82, "r²SCAN": 4.78, "PBEsol": 5.24, "LDA": 5.34, "HSE06": 4.46}, "gap_eV": {"r²SCAN+rVV10": 4.29, "r²SCAN": 4.03, "PBEsol": 3.5, "LDA": 3.65, "HSE06": 5.04}, "lattice_constants_A": {"r²SCAN+rVV10": [5.194, 5.062, 5.066], "r²SCAN": [5.203, 5.075, 5.106], "PBEsol": [5.164, 5.062, 5.102], "LDA": [5.11, 5.013, 5.013], "HSE06": [5.211, 5.101, 5.078]}, "share_of_Hf_and_Zr_with_eight_bonds_of_those_that_vacancies_allow": {"r²SCAN+rVV10": 0.71, "r²SCAN": 0.26, "PBEsol": 0.26, "LDA": 1.0, "HSE06": 0.45}, "no_value": {"r²SCAN+rVV10": "It's unstable against some strain, so nothing that rests on its stiffness is given."}, "what_explains_them_in_r²SCAN+rVV10": {"volume_per_cation_site_A3": 33.3, "density_g_per_cm3": 10.418, "by_element": {"Te": {"coordination": 4.8, "bond_A": 2.08, "bader_charge_e": 2.5, "mean_born_charge_e": 5.59, "shift_against_O_pm_per_MV_per_cm": 12.55}, "Hf": {"coordination": 6.5, "bond_A": 2.129, "bader_charge_e": 2.74, "mean_born_charge_e": 5.27, "shift_against_O_pm_per_MV_per_cm": 16.19}, "O": {"coordination": 3.2, "bond_A": 2.129, "bader_charge_e": -1.36, "mean_born_charge_e": -2.64}}, "largest_shear_stress_that_the_held_shape_leaves_GPa": 0.5, "anions'_mean_tetragonal_shift_along_a_b_c_A": [0.28, 0.01, 0.01], "effective_polar_frequency_per_cm": 174, "ions'_part_of_the_permittivity_33": {"linear": 80.5, "between fields of ±1 MV/cm": 368.9}}}, "monoclinic (P2₁/c)": {"mean_static_permittivity": {"r²SCAN+rVV10": 17.9, "r²SCAN": 18.3, "PBEsol": 19.0, "LDA": 18.2, "HSE06": 17.5}, "static_permittivity's_principal_values": {"r²SCAN+rVV10": [14.9, 18.9, 20.0], "r²SCAN": [15.3, 19.1, 20.3], "PBEsol": [15.8, 19.8, 21.3], "LDA": [15.0, 19.0, 20.5], "HSE06": [14.9, 18.1, 19.4]}, "mean_optical_permittivity": {"r²SCAN+rVV10": 4.64, "r²SCAN": 4.61, "PBEsol": 5.03, "LDA": 5.06, "HSE06": 4.32}, "Hill_bulk_and_shear_moduli_GPa": {"r²SCAN+rVV10": [196, 101]}, "gap_eV": {"r²SCAN+rVV10": 3.78, "r²SCAN": 3.85, "PBEsol": 3.35, "LDA": 3.25, "HSE06": 4.77}, "lattice_constants_A": {"r²SCAN+rVV10": [5.281, 5.103, 5.185], "r²SCAN": [5.311, 5.125, 5.184], "PBEsol": [5.287, 5.108, 5.179], "LDA": [5.233, 5.061, 5.144], "HSE06": [5.316, 5.137, 5.177]}, "what_explains_them_in_r²SCAN+rVV10": {"angles_deg": [90.0, 90.0, 99.2], "volume_per_cation_site_A3": 34.48, "density_g_per_cm3": 10.061, "by_element": {"Te": {"coordination": 4.3, "bond_A": 2.043, "bader_charge_e": 2.5, "mean_born_charge_e": 5.48, "shift_against_O_pm_per_MV_per_cm": 0.76}, "Hf": {"coordination": 6.7, "bond_A": 2.127, "bader_charge_e": 2.72, "mean_born_charge_e": 5.15, "shift_against_O_pm_per_MV_per_cm": 0.5}, "O": {"coordination": 3.4, "bond_A": 2.127, "bader_charge_e": -1.36, "mean_born_charge_e": -2.58}}, "largest_shear_stress_that_the_held_shape_leaves_GPa": 0.2, "effective_polar_frequency_per_cm": 341, "ions'_part_of_the_permittivity_33": {"linear": 14.1, "between fields of ±1 MV/cm": 14.1}}}}, "changes": {"from": "HfO2, stress-free", "the polar phase's mean static permittivity": {"r²SCAN+rVV10": 0.9, "r²SCAN": 0.9, "PBEsol": 0.9, "LDA": 0.9, "HSE06": 0.7, "methods_agree_on_the_sign": "yes"}, "the polar phase's e33, in C/m²": {"r²SCAN+rVV10": 0.17, "r²SCAN": 0.15, "PBEsol": 0.13, "LDA": 0.13, "HSE06": 0.17, "methods_agree_on_the_sign": "yes"}, "the polar phase's d33 with its plane clamped, in pm/V": {"r²SCAN+rVV10": 0.32, "r²SCAN": 0.3, "PBEsol": 0.25, "LDA": 0.26, "HSE06": 0.31, "methods_agree_on_the_sign": "yes"}, "the tetragonal phase's mean static permittivity": {"r²SCAN+rVV10": -22.3, "r²SCAN": -85.6, "PBEsol": -50.7, "LDA": 3.4, "HSE06": -53.2, "methods_agree_on_the_sign": "no"}, "the monoclinic phase's mean static permittivity": {"r²SCAN+rVV10": 0.6, "r²SCAN": 0.7, "PBEsol": 0.8, "LDA": 0.7, "HSE06": 0.5, "methods_agree_on_the_sign": "yes"}}, "r²SCAN+rVV10_structure_of_the_polar_phase": {"cell_A": [[10.487, 0.0, 0.0], [0.0, 10.053, 0.0], [0.0, 0.0, 10.098]], "fractional_positions": {"Te": "0.9784 0.0070 0.9928", "Hf": "0.9843 0.9899 0.5012; 0.0173 0.7587 0.7522; 0.0168 0.7590 0.2480; 0.9833 0.4900 0.0005; 0.9844 0.4928 0.4986; 0.0199 0.2644 0.7478; 0.0147 0.2596 0.2521; 0.7616 0.9883 0.7484; 0.7657 0.9850 0.2524; 0.7332 0.7576 0.0028; 0.7339 0.7569 0.5008; 0.7673 0.4918 0.7498; 0.7662 0.4912 0.2496; 0.7313 0.2626 0.9991; 0.7343 0.2576 0.4996; 0.4838 0.9909 0.0006; 0.4830 0.9905 0.4999; 0.5159 0.7574 0.7508; 0.5159 0.7580 0.2505; 0.4836 0.4910 0.0015; 0.4842 0.4905 0.4996; 0.5170 0.2580 0.7493; 0.5170 0.2571 0.2505; 0.2672 0.9903 0.7506; 0.2670 0.9885 0.2513; 0.2354 0.7579 0.0005; 0.2326 0.7578 0.5009; 0.2677 0.4920 0.7495; 0.2660 0.4904 0.2510; 0.2370 0.2601 0.9988; 0.2341 0.2570 0.4987", "O": "0.8637 0.8552 0.8744; 0.8831 0.8551 0.6277; 0.8675 0.8559 0.3809; 0.8676 0.8371 0.1366; 0.9345 0.5885 0.8186; 0.8162 0.5884 0.5681; 0.9340 0.5877 0.3174; 0.8129 0.5823 0.0643; 0.8681 0.3531 0.8739; 0.8850 0.3561 0.6238; 0.8671 0.3539 0.3748; 0.8812 0.3525 0.1256; 0.9347 0.0908 0.8214; 0.8172 0.0897 0.5714; 0.9344 0.0872 0.3153; 0.8131 0.0869 0.0648; 0.6161 0.8941 0.8751; 0.6324 0.8938 0.6248; 0.6173 0.8935 0.3757; 0.6301 0.8972 0.1250; 0.6839 0.6601 0.8169; 0.5656 0.6597 0.5689; 0.6843 0.6599 0.3197; 0.5661 0.6599 0.0701; 0.6176 0.3946 0.8754; 0.6344 0.3937 0.6251; 0.6173 0.3936 0.3752; 0.6315 0.3952 0.1257; 0.6847 0.1599 0.8188; 0.5668 0.1590 0.5690; 0.6847 0.1590 0.3185; 0.5659 0.1617 0.0681; 0.3690 0.8542 0.8755; 0.3830 0.8546 0.6255; 0.3671 0.8526 0.3756; 0.3871 0.8552 0.1248; 0.4343 0.5887 0.8205; 0.3169 0.5887 0.5694; 0.4345 0.5877 0.3187; 0.3164 0.5882 0.0707; 0.3682 0.3550 0.8745; 0.3841 0.3538 0.6244; 0.3669 0.3537 0.3747; 0.3834 0.3535 0.1249; 0.4341 0.0896 0.8183; 0.3158 0.0879 0.5668; 0.4353 0.0878 0.3190; 0.3128 0.0880 0.0678; 0.1232 0.8943 0.8724; 0.1325 0.8954 0.6251; 0.1167 0.8943 0.3774; 0.1456 0.8796 0.1351; 0.1847 0.6598 0.8178; 0.0654 0.6605 0.5712; 0.1824 0.6559 0.3241; 0.0647 0.6587 0.0671; 0.1188 0.3969 0.8742; 0.1345 0.3949 0.6244; 0.1164 0.3928 0.3758; 0.1334 0.3940 0.1258; 0.1842 0.1616 0.8170; 0.0659 0.1612 0.5686; 0.1831 0.1597 0.3159; 0.0607 0.1729 0.0587"}}, "notes_on_the_results": {"doubts": ["In r²SCAN+rVV10, r²SCAN, PBEsol and HSE06 the tetragonal cell has distorted with the cell's own period, and only 26 to 71% of the Hf and Zr that could have eight bonds keep them. That can halve its permittivity. The other methods are in a less distorted form.", "In r²SCAN+rVV10 the tetragonal cell would deform if it were wholly free, so its permittivity is only that of a held cell. The other methods weren't tested for that.", "The tetragonal phase's ions don't respond linearly to fields of ±1 MV/cm in r²SCAN+rVV10, so its linear values may hold only for much smaller ones.", "The methods disagree widely on the tetragonal phase's mean static permittivity: from 28.1 to 59.6.", "The tetragonal phase's atoms moved further after its cell was relaxed, which leaves a stress of 0.8 GPa in r²SCAN+rVV10."]}, "run_times": ["one phase's search with PET-MAD, and its r²SCAN+rVV10 relaxations in our DFT code, 6 runs (96 atoms): 188 to 807 s each on 8 vCPUs (AMD EPYC, Intel Xeon).", "r²SCAN+rVV10 relaxations and responses to fields and strains, for 3 phases, in our DFT code (96 atoms): 4,195 s on 16 vCPUs (AMD EPYC).", "the phases relaxed again in r²SCAN, in our DFT code, with steps from PET-MAD (96 atoms): 317 s on 8 vCPUs (AMD EPYC).", "r²SCAN relaxations and responses to fields and strains, for 3 phases, in our DFT code (96 atoms): 2,448 s on 16 vCPUs (AMD EPYC).", "the phases relaxed again in PBEsol, in our DFT code, with steps from PET-MAD (96 atoms): 281 s on 8 vCPUs (AMD EPYC).", "PBEsol relaxations and responses to fields and strains, for 3 phases, in our DFT code (96 atoms): 1,777 s on 16 vCPUs (AMD EPYC).", "the phases relaxed again in LDA, in our DFT code, with steps from PET-MAD (96 atoms): 234 s on 8 vCPUs (AMD EPYC).", "LDA relaxations and responses to fields and strains, for 3 phases, in our DFT code (96 atoms): 1,794 s on 16 vCPUs (AMD EPYC).", "HSE06 relaxations and responses to fields and strains, for 3 phases, in our DFT code (96 atoms): 539 s on one H200."]}